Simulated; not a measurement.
{"series": "Ions by the loss of Me from MMe2Ph, in the gas", "what_changes": "the central atom, M", "about": "These values are gathered from the members' own records, and the series may have further members that aren't given here. A pair of members is compared in the methods that have both. The methods disagree on it if two put it in opposite orders, each by more than any stated margin, and it's otherwise too close to tell if one is within that margin. Signs are counted likewise. A percentage is null where the mean size is within the margin. Agreement between methods doesn't show that they're right.", "quantities": [{"quantity": "the threshold at 0 K of dissociative attachment, with the electron on what is lost, in eV", "methods_and_checks": ["A threshold is the least energy that an electron has to bring for the parts at rest, with no barrier or resonance calculated, and a negative one means that the step gives out energy. Single points in PySCF, in a triple-zeta basis with diffuse functions (quadruple zeta for CCSD(T)), on ωB97X-D3(BJ) structures, with a shared spin–orbit shift and, unless the value is vertical, zero-point energy. A member may never have been made. Each ion has the lowest form that any start reached. Other isomers weren't searched for, and may lie lower. Thresholds of attachment aren't checked against measurements."], "members": [{"member": "e⁻ + BMe2Ph → BMePh + CH3⁻", "ωB97M-V": 4.46, "PBE0-D3(BJ)": 4.37, "r²SCAN-D4": 4.2, "B2GP-PLYP-D3(BJ)": 4.38, "CCSD(T)": 4.35}, {"member": "e⁻ + AlMe2Ph → AlMePh + CH3⁻", "ωB97M-V": 3.64, "PBE0-D3(BJ)": 3.5, "r²SCAN-D4": 3.43, "B2GP-PLYP-D3(BJ)": 3.54, "CCSD(T)": 3.52}, {"member": "e⁻ + GaMe2Ph → GaMePh + CH3⁻", "ωB97M-V": 3.24, "PBE0-D3(BJ)": 3.25, "r²SCAN-D4": 3.16, "B2GP-PLYP-D3(BJ)": 3.28, "CCSD(T)": 3.26}, {"member": "e⁻ + InMe2Ph → InMePh + CH3⁻", "ωB97M-V": 2.73, "PBE0-D3(BJ)": 2.71, "r²SCAN-D4": 2.58, "B2GP-PLYP-D3(BJ)": 2.72, "CCSD(T)": 2.7}, {"member": "e⁻ + SiMe2Ph → SiMePh + CH3⁻", "ωB97M-V": 2.5, "PBE0-D3(BJ)": 2.87, "r²SCAN-D4": 2.9, "B2GP-PLYP-D3(BJ)": 2.66, "CCSD(T)": 2.55}, {"member": "e⁻ + PMe2Ph → PMePh + CH3⁻", "ωB97M-V": 2.94, "PBE0-D3(BJ)": 2.93, "r²SCAN-D4": 2.77, "B2GP-PLYP-D3(BJ)": 2.99, "CCSD(T)": 2.9}, {"member": "e⁻ + AsMe2Ph → AsMePh + CH3⁻", "ωB97M-V": 2.6, "PBE0-D3(BJ)": 2.65, "r²SCAN-D4": 2.51, "B2GP-PLYP-D3(BJ)": 2.69, "CCSD(T)": 2.61}, {"member": "e⁻ + SbMe2Ph → SbMePh + CH3⁻", "ωB97M-V": 2.42, "PBE0-D3(BJ)": 2.48, "r²SCAN-D4": 2.34, "B2GP-PLYP-D3(BJ)": 2.49, "CCSD(T)": 2.4}], "agreement": {"margin": 0.05, "all methods": {"on_each_member's_sign": {"agree": 8, "disagree": 0}, "on_each_pair's_order": {"agree": 24, "disagree": 3, "too_close_to_tell": 1}}, "PBE0-D3(BJ) against ωB97M-V": {"on_each_member's_sign": {"agree": 8, "disagree": 0}, "on_each_pair's_order": {"agree": 26, "disagree": 2}, "mean_difference": 0.0287, "mean_absolute_difference_as_percent_of_the_mean_size": 3.1, "mean_absolute_difference_in_changes_between_members_as_percent_of_their_mean_size": 20.6}, "r²SCAN-D4 against ωB97M-V": {"on_each_member's_sign": {"agree": 8, "disagree": 0}, "on_each_pair's_order": {"agree": 25, "disagree": 3}, "mean_difference": -0.08, "mean_absolute_difference_as_percent_of_the_mean_size": 5.9, "mean_absolute_difference_in_changes_between_members_as_percent_of_their_mean_size": 25.3}, "B2GP-PLYP-D3(BJ) against ωB97M-V": {"on_each_member's_sign": {"agree": 8, "disagree": 0}, "on_each_pair's_order": {"agree": 26, "disagree": 0, "too_close_to_tell": 2}, "mean_difference": 0.0275, "mean_absolute_difference_as_percent_of_the_mean_size": 2.4, "mean_absolute_difference_in_changes_between_members_as_percent_of_their_mean_size": 13.2}, "CCSD(T) against ωB97M-V": {"on_each_member's_sign": {"agree": 8, "disagree": 0}, "on_each_pair's_order": {"agree": 28, "disagree": 0}, "mean_difference": -0.03, "mean_absolute_difference_as_percent_of_the_mean_size": 1.6, "mean_absolute_difference_in_changes_between_members_as_percent_of_their_mean_size": 9.0}}}, {"quantity": "the threshold at 0 K of dissociative ionisation, in eV", "methods_and_checks": ["A threshold is the least energy that an electron has to bring for the parts at rest, with no barrier or resonance calculated, and a negative one means that the step gives out energy. Single points in PySCF, in a triple-zeta basis with diffuse functions (quadruple zeta for CCSD(T)), on ωB97X-D3(BJ) structures, with a shared spin–orbit shift and, unless the value is vertical, zero-point energy. A member may never have been made. Each ion has the lowest form that any start reached. Other isomers weren't searched for, and may lie lower. The check that follows covers only the members that are marked as within it. On 16 measured thresholds of dissociative ionisation (of halomethanes, three hydrides and three carbonyls), ωB97M-V is off by a mean of 0.25 eV (2.1%), which passes the limit of 3% that was set beforehand, as do its trends."], "members": [{"member": "e⁻ + BMe2Ph → BMePh⁺ + CH3 + 2 e⁻", "ωB97M-V": 10.1, "PBE0-D3(BJ)": 10.06, "r²SCAN-D4": 9.87, "B2GP-PLYP-D3(BJ)": 10.01, "CCSD(T)": 10.2}, {"member": "e⁻ + AlMe2Ph → AlMePh⁺ + CH3 + 2 e⁻", "ωB97M-V": 9.62, "PBE0-D3(BJ)": 9.53, "r²SCAN-D4": 9.46, "B2GP-PLYP-D3(BJ)": 9.51, "CCSD(T)": 9.68}, {"member": "e⁻ + GaMe2Ph → GaMePh⁺ + CH3 + 2 e⁻", "ωB97M-V": 9.1, "PBE0-D3(BJ)": 8.97, "r²SCAN-D4": 8.91, "B2GP-PLYP-D3(BJ)": 9.0, "CCSD(T)": 9.19}, {"member": "e⁻ + InMe2Ph → InMePh⁺ + CH3 + 2 e⁻", "ωB97M-V": 8.56, "PBE0-D3(BJ)": 8.39, "r²SCAN-D4": 8.27, "B2GP-PLYP-D3(BJ)": 8.4, "CCSD(T)": 8.57}, {"member": "e⁻ + SiMe2Ph → SiMePh⁺ + CH3 + 2 e⁻", "ωB97M-V": 10.0, "PBE0-D3(BJ)": 10.01, "r²SCAN-D4": 9.88, "B2GP-PLYP-D3(BJ)": 9.92, "CCSD(T)": 10.13}, {"member": "e⁻ + PMe2Ph → PMePh⁺ + CH3 + 2 e⁻", "ωB97M-V": 10.11, "PBE0-D3(BJ)": 10.09, "r²SCAN-D4": 9.92, "B2GP-PLYP-D3(BJ)": 10.01, "CCSD(T)": 10.18}, {"member": "e⁻ + AsMe2Ph → AsMePh⁺ + CH3 + 2 e⁻", "ωB97M-V": 9.86, "PBE0-D3(BJ)": 9.78, "r²SCAN-D4": 9.63, "B2GP-PLYP-D3(BJ)": 9.73, "CCSD(T)": 9.9}, {"member": "e⁻ + SbMe2Ph → SbMePh⁺ + CH3 + 2 e⁻", "ωB97M-V": 9.54, "PBE0-D3(BJ)": 9.43, "r²SCAN-D4": 9.3, "B2GP-PLYP-D3(BJ)": 9.39, "CCSD(T)": 9.53}], "agreement": {"margin": 0.05, "all methods": {"on_each_member's_sign": {"agree": 8, "disagree": 0}, "on_each_pair's_order": {"agree": 25, "disagree": 0, "too_close_to_tell": 3}}, "PBE0-D3(BJ) against ωB97M-V": {"on_each_member's_sign": {"agree": 8, "disagree": 0}, "on_each_pair's_order": {"agree": 26, "disagree": 0, "too_close_to_tell": 2}, "mean_difference": -0.0787, "mean_absolute_difference_as_percent_of_the_mean_size": 0.8, "mean_absolute_difference_in_changes_between_members_as_percent_of_their_mean_size": 11.6}, "r²SCAN-D4 against ωB97M-V": {"on_each_member's_sign": {"agree": 8, "disagree": 0}, "on_each_pair's_order": {"agree": 25, "disagree": 0, "too_close_to_tell": 3}, "mean_difference": -0.206, "mean_absolute_difference_as_percent_of_the_mean_size": 2.1, "mean_absolute_difference_in_changes_between_members_as_percent_of_their_mean_size": 10.0}, "B2GP-PLYP-D3(BJ) against ωB97M-V": {"on_each_member's_sign": {"agree": 8, "disagree": 0}, "on_each_pair's_order": {"agree": 27, "disagree": 0, "too_close_to_tell": 1}, "mean_difference": -0.115, "mean_absolute_difference_as_percent_of_the_mean_size": 1.2, "mean_absolute_difference_in_changes_between_members_as_percent_of_their_mean_size": 5.5}, "CCSD(T) against ωB97M-V": {"on_each_member's_sign": {"agree": 8, "disagree": 0}, "on_each_pair's_order": {"agree": 26, "disagree": 0, "too_close_to_tell": 2}, "mean_difference": 0.0613, "mean_absolute_difference_as_percent_of_the_mean_size": 0.7, "mean_absolute_difference_in_changes_between_members_as_percent_of_their_mean_size": 9.1}}}, {"quantity": "the threshold at 0 K of dissociative attachment, with the electron on what remains, in eV", "methods_and_checks": ["A threshold is the least energy that an electron has to bring for the parts at rest, with no barrier or resonance calculated, and a negative one means that the step gives out energy. Single points in PySCF, in a triple-zeta basis with diffuse functions (quadruple zeta for CCSD(T)), on ωB97X-D3(BJ) structures, with a shared spin–orbit shift and, unless the value is vertical, zero-point energy. A member may never have been made. Each ion has the lowest form that any start reached. Other isomers weren't searched for, and may lie lower. Thresholds of attachment aren't checked against measurements."], "members": [{"member": "e⁻ + BMe2Ph → BMePh⁻ + CH3", "note": "The methods disagree on the spin of BMePh⁻: the triplet is lower in PBE0-D3(BJ) and r²SCAN-D4, by up to 0.24 eV. The relaxed BMePh⁻ is taken as the singlet in every method.", "ωB97M-V": 4.03, "PBE0-D3(BJ)": 3.94, "r²SCAN-D4": 3.71, "B2GP-PLYP-D3(BJ)": 3.96, "CCSD(T)": 3.9}, {"member": "e⁻ + AlMe2Ph → AlMePh⁻ + CH3", "ωB97M-V": 2.5, "PBE0-D3(BJ)": 2.42, "r²SCAN-D4": 2.34, "B2GP-PLYP-D3(BJ)": 2.45, "CCSD(T)": 2.35}, {"member": "e⁻ + GaMe2Ph → GaMePh⁻ + CH3", "ωB97M-V": 2.01, "PBE0-D3(BJ)": 2.01, "r²SCAN-D4": 1.86, "B2GP-PLYP-D3(BJ)": 2.01, "CCSD(T)": 1.97}, {"member": "e⁻ + InMe2Ph → InMePh⁻ + CH3", "ωB97M-V": 1.24, "PBE0-D3(BJ)": 1.19, "r²SCAN-D4": 0.99, "B2GP-PLYP-D3(BJ)": 1.14, "CCSD(T)": 1.13}, {"member": "e⁻ + SiMe2Ph → SiMePh⁻ + CH3", "ωB97M-V": 1.78, "PBE0-D3(BJ)": 1.79, "r²SCAN-D4": 1.63, "B2GP-PLYP-D3(BJ)": 1.82, "CCSD(T)": 1.73}, {"member": "e⁻ + PMe2Ph → PMePh⁻ + CH3", "ωB97M-V": 1.77, "PBE0-D3(BJ)": 1.66, "r²SCAN-D4": 1.41, "B2GP-PLYP-D3(BJ)": 1.66, "CCSD(T)": 1.66}, {"member": "e⁻ + AsMe2Ph → AsMePh⁻ + CH3", "ωB97M-V": 1.51, "PBE0-D3(BJ)": 1.42, "r²SCAN-D4": 1.17, "B2GP-PLYP-D3(BJ)": 1.42, "CCSD(T)": 1.4}, {"member": "e⁻ + SbMe2Ph → SbMePh⁻ + CH3", "ωB97M-V": 1.26, "PBE0-D3(BJ)": 1.19, "r²SCAN-D4": 0.97, "B2GP-PLYP-D3(BJ)": 1.2, "CCSD(T)": 1.16}], "agreement": {"margin": 0.05, "all methods": {"on_each_member's_sign": {"agree": 8, "disagree": 0}, "on_each_pair's_order": {"agree": 26, "disagree": 0, "too_close_to_tell": 2}}, "PBE0-D3(BJ) against ωB97M-V": {"on_each_member's_sign": {"agree": 8, "disagree": 0}, "on_each_pair's_order": {"agree": 26, "disagree": 0, "too_close_to_tell": 2}, "mean_difference": -0.06, "mean_absolute_difference_as_percent_of_the_mean_size": 3.1, "mean_absolute_difference_in_changes_between_members_as_percent_of_their_mean_size": 5.2}, "r²SCAN-D4 against ωB97M-V": {"on_each_member's_sign": {"agree": 8, "disagree": 0}, "on_each_pair's_order": {"agree": 26, "disagree": 0, "too_close_to_tell": 2}, "mean_difference": -0.253, "mean_absolute_difference_as_percent_of_the_mean_size": 12.5, "mean_absolute_difference_in_changes_between_members_as_percent_of_their_mean_size": 10.8}, "B2GP-PLYP-D3(BJ) against ωB97M-V": {"on_each_member's_sign": {"agree": 8, "disagree": 0}, "on_each_pair's_order": {"agree": 26, "disagree": 0, "too_close_to_tell": 2}, "mean_difference": -0.055, "mean_absolute_difference_as_percent_of_the_mean_size": 3.2, "mean_absolute_difference_in_changes_between_members_as_percent_of_their_mean_size": 6.2}, "CCSD(T) against ωB97M-V": {"on_each_member's_sign": {"agree": 8, "disagree": 0}, "on_each_pair's_order": {"agree": 26, "disagree": 0, "too_close_to_tell": 2}, "mean_difference": -0.1, "mean_absolute_difference_as_percent_of_the_mean_size": 5.0, "mean_absolute_difference_in_changes_between_members_as_percent_of_their_mean_size": 4.4}}}]}